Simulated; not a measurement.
{"material": "a (111) superlattice of perovskite SrZrO₃ and BaZrO₃, with 3 and 1 planes of cations in turn, stress-free", "wanted": "its permittivity, soft modes and gap, as a capacitor's dielectric", "series": ["a (111) superlattice of perovskite SrZrO₃ and BaZrO₃, stress-free: the number of planes of each changes"], "method": "Plane-wave PAW DFT in VASP 6.6.1 (a patched build, r10), at 0 K and without spin, in a neutral periodic cell, Sr₆Ba₂Zr₈O₂₄. It has a cutoff of 600 eV, mostly the GW potentials, a correction for Pulay stress, and 8 k-points, moved a quarter of a step off Γ. The learned potential PET-MAD searched for distortions from 34 shaken starts, and PBEsol relaxed its lowest 3 minima and went on from the lowest. Each functional relaxed the atoms and the lattice itself, and went on downhill wherever a vibration at Γ was unstable, alone or with a strain, whose stiffness was taken from the learned potential. So only distortions with this cell's period were tried. Force constants are by central differences: along all 117 directions in PBEsol, and along the soft and polar ones (19 in r²SCAN+rVV10 and 19 in the LDA) in the others, with PBEsol's between the rest. Optical permittivities and Born charges are by perturbation theory, which VASP doesn't have for meta-GGAs. So each permittivity that is labelled r²SCAN+rVV10 has that functional's structure and forces, but PBEsol's optical part and Born charges on that structure. For fields of 1 MV/cm, the atoms are relaxed at fixed strain under the field's forces on their zero-field Born charges, with the symmetry that the field leaves. Gaps are on a finer mesh through Γ. A hybrid's is for the r²SCAN+rVV10 structure, as PBEsol's gap there plus the hybrid's change from it on a coarse mesh. The dielectric-dependent hybrid is PBE0 with its share of exact exchange set to 1 over PBEsol's mean optical permittivity there.", "definitions": "Permittivities are relative and at fixed strain, for one domain with classical ions at 0 K, and have no part from moving walls, hopping defects or carriers. a, b and c are the conventional axes of the ideal perovskite structure, as this cell deforms them. Where it shears them, values along a, b and c are along the three perpendicular directions that lie nearest to them. A mean is a third of the trace. A numerical range is for every force constant being 0.1 eV/Å² stiffer or softer, and a permittivity is given as over a value where a direction that carries a dipole is too flat to resolve. The permittivity between two fields is the change in electric displacement over the change in field, each applied to the relaxed cell. An axis's soft mode is the lowest transverse vibration that gives at least a tenth of the ions' permittivity along it, or else the one that gives most. Where several give about a tenth, a slight change in the forces can change which that is. A negative frequency is an imaginary one. A polar distortion is one that allows a polarisation which the ions on their ideal sites wouldn't, and may be only a dopant's off-centring. Shifts are from the nearest ideal sites, less the anions' mean shift. Their polarisation has no part from the electrons, and includes that of the atoms that move around a dopant or vacancy, which isn't ferroelectricity. Space groups hold within 0.012 Å, and coordinations are Hoppe's effective ones. A cell's framework is the bonds of the cations on Zr's sites, up to 1.3 times each one's mean length. The cell counts as its phase while it keeps most of the ideal framework's bonds, gains few others, and keeps roughly its shape, so it may be tilted, distorted, or rebuilt around a dopant.", "known_errors": ["Against measurements, where the first method is judged by marks that were set beforehand. In these checks alone, a cell with any polar distortion counts as having a 1/ε of 0, since none of the measured crystals is ferroelectric.", "1/ε of zirconates, hafnates, scandates and like perovskites at room temperature, in r²SCAN+rVV10, PBEsol and the LDA: 22 values are off by a mean 10%, 13% and 11%, or with signs −2.5%, −8% and −2.3% (mark 20%). That passes.", "1/ε between undoped oxides or their axes, in r²SCAN+rVV10, PBEsol and the LDA: 20 changes are off by 23%, 24% and 26% of their mean size (mark 50%); the sign is right in 20, 20 and 20 of 20 (mark 80%). That passes. Scored again afterwards, with each polar cell's own permittivity: 20 changes are off by 24%, 26% and 26% of their mean size; the sign is right in 20, 19 and 20 of 20.", "The permittivity in a field has no check against measurements for such oxides.", "Undoped oxides' soft modes at room temperature, in r²SCAN+rVV10, PBEsol and the LDA: 11 values are off by a mean 17%, 27% and 15%, or with signs −14%, −27% and −9% (mark 15%). That misses.", "Undoped oxides' lattice constants at room temperature, in r²SCAN+rVV10, PBEsol and the LDA: 12 values are off by a mean 0.2%, 0.3% and 1.2%, or with signs −0.2%, −0.3% and −1.2% (mark 0.5%). That passes.", "Undoped oxides' optical permittivity, which for the first method is PBEsol's on its structure, in r²SCAN+rVV10, PBEsol and the LDA: 7 values are off by a mean 15%, 16% and 15%, or with signs 15%, 16% and 15% (mark 10%). That misses.", "Undoped oxides' gaps, mostly optical ones, in HSE06, the dielectric-dependent hybrid, r²SCAN+rVV10, PBEsol and the LDA: 18 values are off by a mean 8%, 6%, 29%, 42% and 40%, or with signs −2.6%, 3.0%, −29%, −42% and −40% (mark 10%); 11 changes are off by 38%, 20%, 38%, 48% and 43% of their mean size (mark 50%); the sign is right in 10, 11, 10, 9 and 10 of 11 (mark 80%). That passes.", "No superlattice has a check against measurements.", "A ferroelectric cell's permittivity is that of one frozen domain. So a dopant or strain that makes it more polar can lower it here, and yet raise it at room temperature, by bringing the Curie point nearer. No such permittivity has a check against measurements.", "A finer k-mesh moved a soft mode's force constant by up to 0.1 eV/Å² in rutile, anatase and SrTiO₃, which is about 3% of a permittivity of 100, and 30% of one of 1,000. Equivalent axes can differ by as much. Four cases were repeated whole on finer meshes, which moved their gaps by under 1%.", "In the first 63 repeats in Quantum ESPRESSO, with other potentials, PBEsol's 1/ε differed by a median 3%. Soft crystals differed more: KTaO₃'s permittivity was about 330 here and 2,500 there, and BaO's 109 and 75.", "The learned potential slightly favours polar forms. Of the first 135 cells that were searched again from another seed, two ended lower, by 1 and 4 meV per formula unit. "], "doubts": ["Some of these results are doubtful; see the notes after them."], "static_permittivity_normal_to_the_layers": {"r²SCAN+rVV10": 39.6, "PBEsol": 42.8, "LDA": 37.6}, "static_permittivity_along_a_b_c": {"r²SCAN+rVV10": [36.4, 36.4, 37.7], "PBEsol": [39.4, 39.4, 41.9], "LDA": [34.5, 34.5, 37.0]}, "mean_static_permittivity": {"r²SCAN+rVV10": 36.8, "PBEsol": 40.2, "LDA": 35.3}, "principal_static_permittivities": {"r²SCAN+rVV10": [32.8, 37.6, 40.0], "PBEsol": [35.8, 41.9, 43.0], "LDA": [31.6, 36.8, 37.6]}, "optical_permittivity_along_a_b_c": {"PBEsol on the r²SCAN+rVV10 structure": [4.75, 4.75, 4.73], "PBEsol": [4.75, 4.75, 4.73], "LDA": [4.75, 4.75, 4.72]}, "normal to the layers": {"static_permittivity's_numerical_range": {"r²SCAN+rVV10": [38.4, 40.8], "PBEsol": [41.5, 44.3], "LDA": [36.5, 38.7]}, "permittivity_between_fields_of_±1_MV_per_cm": {"r²SCAN+rVV10": 39.5, "PBEsol": 42.6, "LDA": 37.1}, "polarisation_gained_in_each_field_uC_per_cm2": {"r²SCAN+rVV10": [3.41, 3.41], "PBEsol": [3.68, 3.68], "LDA": [3.2, 3.2]}, "energy_stored_in_each_field_J_per_cm3": {"r²SCAN+rVV10": [1.7, 1.7], "PBEsol": [1.84, 1.84], "LDA": [1.59, 1.59]}}, "soft_mode_along_a_b_c_per_cm": {"r²SCAN+rVV10": [131, 131, 118], "PBEsol": [127, 127, 113], "LDA": [137, 137, 118]}, "its_share_of_the_ions'_permittivity": {"r²SCAN+rVV10": [0.16, 0.16, 0.19], "PBEsol": [0.19, 0.19, 0.22], "LDA": [0.18, 0.18, 0.21]}, "the_cell's_lowest_and_highest_optical_vibration_per_cm": {"PBEsol": [75, 779]}, "gap_eV": {"r²SCAN+rVV10": 4.18, "PBEsol": 3.64, "LDA": 3.67, "HSE06": 5.23, "dielectric-dependent hybrid": 5.61}, "dielectric-dependent_hybrid's_share_of_exact_exchange": 0.211, "space_group": {"r²SCAN+rVV10": "P2_1, with a polar distortion", "PBEsol": "P2_1, with a polar distortion", "LDA": "P2_1, with a polar distortion"}, "a_b_c_A": {"r²SCAN+rVV10": [4.129, 4.129, 4.116], "PBEsol": [4.118, 4.118, 4.104], "LDA": [4.084, 4.084, 4.069]}, "angles_deg": {"r²SCAN+rVV10": [90.0, 90.0, 89.9], "PBEsol": [90.0, 90.0, 89.8], "LDA": [90.0, 90.0, 89.7]}, "volume_per_formula_unit_A3": {"r²SCAN+rVV10": 70.18, "PBEsol": 69.57, "LDA": 67.87}, "mean_polar_shift_of_Zr_along_a_b_c_A": {"r²SCAN+rVV10": [-0.005, 0.005, 0.0], "PBEsol": [-0.005, 0.005, 0.0], "LDA": [-0.005, 0.005, 0.0]}, "polarisation_of_the_ions'_shifts_by_formal_charges_uC_per_cm2": {"r²SCAN+rVV10": 1.3, "PBEsol": 1.4, "LDA": 1.5}, "mean_angle_at_the_anions_that_join_octahedra_deg": {"r²SCAN+rVV10": 159.2, "PBEsol": 158.4, "LDA": 157.5}, "what_explains_them_in_r²SCAN+rVV10": {"by_element": {"Sr": {"mean_bond_A": 2.71, "shortest_bond_A": 2.526, "coordination": 8.2, "largest_shift_A": 0.17, "mean_PBEsol_born_charge_along_a_b_c_e": [2.54, 2.54, 2.48]}, "Ba": {"mean_bond_A": 2.858, "shortest_bond_A": 2.662, "coordination": 10.2, "largest_shift_A": 0.06, "mean_PBEsol_born_charge_along_a_b_c_e": [2.7, 2.7, 2.62]}, "Zr": {"mean_bond_A": 2.098, "shortest_bond_A": 2.086, "coordination": 6.0, "largest_shift_A": 0.04, "mean_PBEsol_born_charge_along_a_b_c_e": [5.97, 5.97, 5.98]}, "O": {"largest_shift_A": 0.45, "mean_PBEsol_born_charge_along_a_b_c_e": [-2.85, -2.85, -2.83]}}, "framework's_bonds": {"ideal": 48, "lost": 0, "new": 0}, "valence_edge": {"over_the_mean_potential_at_the_oxygen_cores_eV": 121.54, "elements'_shares": {"O": 0.96}}, "conduction_edge": {"over_the_mean_potential_at_the_oxygen_cores_eV": 125.72, "elements'_shares": {"Zr": 0.86, "O": 0.07, "Sr": 0.06}}}, "changes": {"from": "perovskite SrZrO₃, stress-free", "1000 over the mean static permittivity": {"r²SCAN+rVV10": -1.9, "PBEsol": -1.9, "LDA": -2.2, "methods_agree_on_the_sign": "yes"}, "the gap, in eV": {"r²SCAN+rVV10": -0.12, "PBEsol": -0.12, "LDA": -0.13, "HSE06": -0.12, "dielectric-dependent hybrid": -0.16, "methods_agree_on_the_sign": "yes"}}, "r²SCAN+rVV10_structure": {"cell_A": [[4.124, -4.124, 0.0], [4.135, 4.135, 8.234], [-4.133, -4.133, 8.232]], "fractional_positions": {"Sr": "0.4910 0.0128 0.4870; 0.5054 0.2404 0.7620; 0.9945 0.9855 0.0145; 0.0054 0.2596 0.2380; 0.9910 0.4872 0.5130; 0.4945 0.5145 0.9855", "Ba": "0.0017 0.7563 0.7466; 0.5017 0.7437 0.2534", "Zr": "0.9984 0.1271 0.6244; 0.0013 0.3723 0.8752; 0.5013 0.1277 0.1248; 0.4984 0.3729 0.3756; 0.4979 0.6240 0.6230; 0.5007 0.8792 0.8728; 0.0007 0.6208 0.1272; 0.9979 0.8760 0.3770", "O": "0.9240 0.9962 0.5059; 0.2828 0.0017 0.7158; 0.0743 0.2592 0.7404; 0.7803 0.0085 0.7852; 0.4290 0.0075 0.9946; 0.2255 0.0311 0.2548; 0.7291 0.9750 0.2452; 0.5743 0.2408 0.2596; 0.2171 0.2448 0.4632; 0.7171 0.2552 0.5368; 0.4240 0.5038 0.4941; 0.2291 0.5250 0.7548; 0.7255 0.4689 0.7452; 0.5458 0.7445 0.7553; 0.2816 0.2853 0.0059; 0.9290 0.4925 0.0054; 0.2803 0.4915 0.2148; 0.0458 0.7555 0.2447; 0.2813 0.7838 0.5005; 0.7816 0.2147 0.9941; 0.7828 0.4983 0.2842; 0.7813 0.7162 0.4995; 0.2382 0.7455 0.9814; 0.7382 0.7545 0.0186"}}, "notes_on_the_results": {"doubts": ["In r²SCAN+rVV10, PBEsol and the LDA the cell is polar, so its permittivity may be a frozen ferroelectric's, and far from that at room temperature."]}, "run_times": ["a search with the learned potential PET-MAD, 3 runs (20 to 40 atoms): 70 to 268 s each on 16 vCPUs (AMD EPYC, Intel Xeon).", "PBEsol relaxation in VASP, 4 runs (40 atoms): 223 to 535 s each on 32 vCPUs (AMD EPYC, Intel Xeon).", "PBEsol forces on displaced atoms in VASP, 7 runs (40 atoms): 1,123 to 2,747 s each on 32 vCPUs (AMD EPYC, Intel Xeon).", "r²SCAN+rVV10 relaxation in VASP (40 atoms): 1,321 s on 32 vCPUs (AMD EPYC).", "PBEsol permittivity and Born charges by perturbation theory in VASP, 2 runs (40 atoms): 2,422 to 2,712 s each on 32 vCPUs (Intel Xeon).", "r²SCAN+rVV10 forces on displaced atoms in VASP, 5 runs (40 atoms): 1,090 to 1,537 s each on 32 vCPUs (AMD EPYC).", "r²SCAN+rVV10 relaxation under constant forces in VASP (40 atoms): 1,303 s on 32 vCPUs (AMD EPYC).", "r²SCAN+rVV10 levels on a fine mesh in VASP (40 atoms): 875 s on 32 vCPUs (AMD EPYC).", "PBEsol relaxation under constant forces in VASP (40 atoms): 589 s on 32 vCPUs (Intel Xeon).", "PBEsol levels on a fine mesh in VASP, 2 runs (40 atoms): 447 to 494 s each on 32 vCPUs (Intel Xeon).", "LDA relaxation in VASP (40 atoms): 343 s on 32 vCPUs (Intel Xeon).", "LDA forces on displaced atoms in VASP, 2 runs (40 atoms): 979 to 1,177 s each on 32 vCPUs (AMD EPYC, Intel Xeon).", "LDA permittivity and Born charges by perturbation theory in VASP (40 atoms): 1,093 s on 32 vCPUs (AMD EPYC).", "LDA relaxation under constant forces in VASP (40 atoms): 280 s on 32 vCPUs (AMD EPYC).", "LDA levels on a fine mesh in VASP (40 atoms): 680 s on 32 vCPUs (AMD EPYC).", "HSE06 single point in VASP, 3 runs (20 to 40 atoms): 317 to 1,614 s each on 32 vCPUs (AMD EPYC).", "dielectric-dependent hybrid single point in VASP (40 atoms): 1,167 s on 32 vCPUs (Intel Xeon).", "PBEsol relaxation in VASP, 6 runs (20 atoms): 110 to 1,376 s each on 16 vCPUs (AMD EPYC, Intel Xeon).", "PBEsol forces on displaced atoms in VASP, 3 runs (20 atoms): 511 to 1,087 s each on 16 vCPUs (AMD EPYC, Intel Xeon).", "r²SCAN+rVV10 relaxation in VASP, 3 runs (20 atoms): 866 to 1,271 s each on 16 vCPUs (AMD EPYC, Intel Xeon).", "PBEsol permittivity and Born charges by perturbation theory in VASP, 2 runs (20 atoms): 721 to 784 s each on 16 vCPUs (AMD EPYC).", "r²SCAN+rVV10 forces on displaced atoms in VASP, 4 runs (20 atoms): 717 to 1,099 s each on 16 vCPUs (AMD EPYC, Intel Xeon).", "LDA relaxation in VASP, 2 runs (20 atoms): 265 to 296 s each on 16 vCPUs (AMD EPYC).", "LDA forces on displaced atoms in VASP, 3 runs (20 atoms): 176 to 689 s each on 16 vCPUs (AMD EPYC).", "PBEsol levels on a fine mesh in VASP, 2 runs (20 atoms): 147 to 223 s each on 16 vCPUs (AMD EPYC, Intel Xeon)."]}